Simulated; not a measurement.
{"formula": "La2CoNi3As4", "space_group": "P-4m2", "property": "magnetic moments under pressure", "method": {"name": "r²SCAN, from cells of slightly less and more volume with the shape and atoms relaxed, at 0 K", "program": "dft", "known_error": "In our tests of r²SCAN on three strongly magnetic metals, the net moment's fall with pressure was within 12% of the measured one in two of them, but three times too small in YFe₂, and in 29 crystals whose d ln m/d ln V was 1 or more, another meta-GGA found no magnetic order in half, and typically differed by a factor of two in the rest."}, "notes": ["The remaining notes are on the crystal's structure and ground state.", "r²SCAN puts the magnetic metals Cr, Fe and Co too low in energy beside many of their compounds, so one that has been made can seem unstable, most of all where that element is among its competing phases.", "r²SCAN can give a metal moments that are too large, or that the real one lacks, and can choose the wrong order."], "caution": "The crystal's structure or ground state is in some doubt; see the notes after the results.", "values": {"log_moment_slope_with_log_volume": 0.98, "hydrostatic_bulk_modulus_GPa": 120}, "structure": {"cell": {"a": 4.233, "c": 9.536}, "sites": [["La", "2g", 0, 0.5, 0.2481], ["Co", "1a", 0, 0, 0], ["Ni", "1b", 0.5, 0.5, 0], ["Ni", "2g", 0, 0.5, 0.6141], ["As", "1c", 0.5, 0.5, 0.5], ["As", "1d", 0, 0, 0.5], ["As", "2g", 0, 0.5, 0.8691]], "relaxed_in": "r²SCAN", "starting_structure": "a calculated one from the Alexandria database"}, "ground_state": {"method": "r²SCAN", "program": "dft", "energy_above_hull_meV_per_atom": 14, "magnetic_order": "ferromagnetic", "kind_of_order_is_decided_in_this_method": false}, "notes_on_the_results": {"notes": ["With 2% less and more volume (steps of 0.02 in ln V), and the shape and atoms relaxed, in the same magnetic order, the pressure changes by +2.51 and −2.28 GPa, which is a bulk modulus of 120 GPa. Each 1% of volume changes a by 0.35% and c by 0.30%.", "The integral of the spin density's size, which is 0.24 μB per atom, changes by −1.97% when squeezed and by +1.96% when stretched, so d ln m/d ln V is 0.98. The net moment changes by −0.007 and +0.007 μB per formula unit.", "The remaining notes are on the crystal's structure and ground state.", "The magnetic order is undecided, since the lowest states are too close to rank with confidence."]}, "run_times": {"this_property": ["r²SCAN relaxation in a fixed cell, 5 runs (10 atoms, 576 k-points, spin-polarised): from 25 s (1 step) to 65 s (5 steps) on 16 vCPUs (AMD EPYC), summing to 3.5 min."]}}